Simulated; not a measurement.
{"formula": "Cu2ZnGeTeS3", "space_group": "Cm", "property": "large polarons", "method": {"name": "r²SCAN, by Fröhlich's model and Feynman's solution of it, from the band masses, the Born charges and the vibrations at Γ", "program": "dft", "known_error": "In our tests on six simple semiconductors and halides, the electrons' coupling lay within 20% of the value that follows from measurements in five (listed by Devreese, arXiv:cond-mat/0004497) and was half of it in CuCl (whose measured phonon we took from memory), and holes, edges of d or f bands and compounds of Pb, Bi or Po weren't tested."}, "notes": ["Spin–orbit coupling is left out. Where an edge is made of the levels of Te, other than s levels, it can change that carrier's mass severalfold, and the other values change with the mass.", "Masses are in electron masses, at the polar phonons' energy from each band edge, and α is the Fröhlich coupling. The model leaves out short-range forces, which can trap a carrier whatever its α.", "Here k is in the reciprocal vectors of the cell that is given.", "The remaining notes are on the crystal's structure and ground state.", "r²SCAN puts Cu's and Ag's filled d levels too high, so such a compound's gap is typically 0.6 to 1.1 eV too narrow, and can close."], "caution": "Some of these results are doubtful; see the notes after them.", "structure": {"cell": {"a": 7.785, "b": 7.657, "c": 6.694, "beta": 124.89}, "sites": [["Cu", "4b", 0, 0.2198, 0], ["Zn", "2a", 0.4911, 0, 0.457], ["Ge", "2a", 0.9678, 0, 0.4671], ["Te", "2a", 0.3682, 0, 0.7469], ["S", "2a", 0.8589, 0, 0.7168], ["S", "4b", 0.3564, 0.2598, 0.2177]], "relaxed_in": "r²SCAN", "starting_structure": "a calculated one from the Open Quantum Materials Database"}, "values": {"electron_frohlich_coupling": 0.163, "electron_polaron_binding_meV": 5.4, "electron_polaron_mass_m_e": 0.15, "hole_frohlich_coupling": 0.345, "hole_polaron_binding_meV": 11, "hole_polaron_mass_m_e": 0.52, "mean_longitudinal_polar_phonon_meV": 33}, "ground_state": {"method": "r²SCAN", "program": "dft", "energy_above_hull_meV_per_atom": 52, "magnetic_order": "none"}, "notes_on_the_results": {"notes": ["ε∞ is 9.70 and ε₀ is 12.2, and 1/ε∞ − 1/ε₀, as a mean over directions, is 0.0216. The longitudinal polar modes that screen most lie between 21 and 45 meV.", "Electrons, at Γ: the conductivity mass is 0.14, and α uses ⟨√m⟩² = 0.13. Summed over the polar modes, α is 0.16, and with a mean phonon of 33 meV the length √(ħ/2mω) is 29.2 Å. The polaron is bound by 5.4 meV, and its mass is 0.15. Another valley at the zone-boundary point k = (0, 1, 0), 0.07 eV further from the gap, is left out.", "Holes, at Γ: the conductivity mass is 0.47, and α uses ⟨√m⟩² = 0.64. Summed over the polar modes, α is 0.34, and with a mean phonon of 33 meV the length √(ħ/2mω) is 13.5 Å. The polaron is bound by 11.3 meV, and its mass is 0.52. With the band's anisotropy, the coupling adds to the polaron's mass, to first order, as α = 0.59 would in a round band. By direction and band, the masses run from about 0.12 to 6.6 or more, so one mass stands for them only roughly.", "Each band within 0.12 eV of an edge is calculated out to 0.4 Å⁻¹ from it, and interpolated smoothly between the calculated directions. The conductivity mass is from the carriers' mean squared speed in those bands, by Boltzmann's weights. Their kT is set to two fifths of the phonons' energy, so that a parabolic band's current would be carried at that energy.", "For the coupling and the range of masses, a band is taken as a parabola in each direction, which understates α and the polaron's mass where it flattens further out. Where it doesn't reach the phonons' energy, the parabola is fitted where it comes nearest to that, and is rough. In the coupling, a split-off band counts by its Boltzmann factor at 300 K, or is left out if it's over 0.04 eV away and flat in some direction. A polaron's mass is the conductivity mass times the factor that Feynman's whole solution gives for the ellipsoid that best fits its band.", "With so narrow a calculated gap, ε∞ and a light band's mass can be far off, and the polarons' values with them."]}, "run_times": {"this_property": ["r²SCAN DFPT Γ-point phonons, permittivity and Born charges with their ground state (8 atoms, 245 k-points, further k-points of its own for the field's response): 3.0 min on 16 vCPUs (AMD EPYC).", "r²SCAN single point with band energies, 6 runs (8 atoms, 128 k-points): from 13 s (bands at 5 k-points) to 25 s (bands at 105 k-points) on 4 vCPUs (AMD EPYC), summing to 97 s.", "Together these used 54 vCPU-minutes."]}}